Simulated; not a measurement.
{"formula": "RuO(PO4)", "space_group": "C2/c", "property": "a calculation that gave no result", "of": {"calculation": "magnetocrystalline anisotropy", "settings": {"functional": "r2SCAN", "self-consistent": false}}, "method": {"name": "magnetocrystalline anisotropy, for the crystal as relaxed in r²SCAN", "program": "dft"}, "notes": ["The remaining notes are on the crystal's structure and ground state.", "r²SCAN can choose the wrong magnetic order, or give one to a crystal that really has none."], "caution": "The crystal's structure or ground state is in some doubt; see the notes after the results.", "structure": {"cell": {"a": 7.287, "b": 7.187, "c": 7.175, "beta": 119.74}, "sites": [["Ru", "4a", 0, 0, 0], ["P", "4e", 0, 0.3809, 0.25], ["O", "4e", 0, 0.9371, 0.25], ["O", "8f", -0.0084, 0.2623, 0.0668], ["O", "8f", 0.1903, 0.5114, 0.3423]], "relaxed_in": "r²SCAN", "starting_structure": "a calculated one from the Alexandria database"}, "ground_state": {"method": "r²SCAN", "program": "dft", "energy_above_hull_meV_per_atom": 7, "magnetic_order": "antiferromagnetic"}, "notes_on_the_results": {"notes": ["The anisotropy is not settled, since second variation couldn't be solved, and self-consistent runs alone aren't made for an order of so low a symmetry. The finest k-mesh has 48 points, with a smearing of 0.05 eV.", "The remaining notes are on the crystal's structure and ground state.", "The crystal lies 7 meV per atom above another structure of this formula, one from our own calculations in space group C2/c too but with its atoms arranged differently.", "Without a U, the gap in r²SCAN of a compound with moments on an open d shell can be several times too narrow.", "The ground state leaves out spin–orbit coupling, which is strong on Ru, and can change or remove the moments, and with them the order and any gap."]}, "run_times": {"this_calculation": ["r²SCAN single point with force-theorem magnetic anisotropy (28 atoms, 48 k-points, spin-polarised): 47 s on 16 vCPUs (AMD EPYC).", "pymatgen, Ewald sums of magnetic dipoles: 2 s on 4 vCPUs (AMD EPYC).", "r²SCAN single point with force-theorem magnetic anisotropy, stopped by an error (28 atoms, 48 k-points, 384-point k-mesh for the non-self-consistent bands, spin-polarised): 1.8 min on 16 vCPUs (AMD EPYC).", "r²SCAN single point (28 atoms, 48 k-points, spin-polarised): 16 s on 16 vCPUs (AMD EPYC).", "Together these used 46 vCPU-minutes."]}}